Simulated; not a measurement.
{"kind": "a ferroelectric domain wall in a random alloy", "material": "Al₀.₉₁₇Ga₀.₀₈₃N", "phase": "wurtzite (P6₃mc), whose non-polar parent has flat hexagonal layers. That phase is assumed, and needn't be the stable one, nor switch in practice", "condition": "on its own relaxed lattice", "wall": "180° wall on (10-10), the zigzag inversion boundary IDB*", "method": "Plane-wave PAW DFT at 0 K, with no applied field and no zero-point energy, in the DFT code, whose builds are named with the runs below. The main method is r²SCAN+rVV10, on whose forces the structures were relaxed. The periodic cell has 216 sites and two walls, and is 24 Å long. It holds one random arrangement (number 1), with the guests spread evenly over the planes, and its lattice is the single domain's, relaxed in the host's shape. The wall's energy is the mean of four walls, from two cells in which the domains have changed places, so that the alloy's local preference for either domain cancels. One wall was then put at four places, 2.7 Å apart, which climbing elastic bands join, with the wall held flat, so that all the rows of atoms in one plane reverse together. A wall that moves row by row meets lower barriers. The learned potential PET-MAD proposed starts and steps. It relaxed 6 shaken copies of each single domain, 11 of each place of the wall and several starting paths for each band, and DFT tried the lowest. A copy of a single domain in which a row had reversed wasn't counted, though in a rich alloy one can be lower. The values in r²SCAN, PBEsol, LDA and HSE06 are single points on the main method's structures, stretched as each one's lattice of the pure host is, which tend to agree better than separate relaxations would. In a rich alloy the pure host's stretch leaves the other methods under stress. The DFT code's energies are on a shifted 2×2×1 k-mesh, at a cutoff of 540 eV (510 in HSE06). Its search for lower electronic states was on for each of those points, which were closed shells, without spin.", "numerical_checks": "One arrangement in a small cell is only a sample. Along one series of AlScN the wall's energy strayed from a smooth trend by up to about 20%. Barriers hold only for the cell that is named, since in AlN eight lone defects' effects on one changed by 100% of their mean size, on average, in a cell of twice the area.", "series": ["The 180° wall on (10-10), the zigzag inversion boundary IDB*, in AlN alloyed with Ga, in arrangement 1, changing the share of its Al that is replaced", "The 180° wall on (10-10), the zigzag inversion boundary IDB*, in AlN with about 8% of its Al replaced, in arrangement 1, changing the guests"], "lab_check": "No measured barrier or binding energy was found, nor any directly measured wall energy, so those are unchecked. The main method met five of six marks on walls' structure and gap, which were set beforehand. At GaN's (10-10) wall one domain's Ga layers lie 7.5 pm along c from the other's N layers, against a measured 8 ± 1 (7% less), and the wall expands by 4.7 pm, against 0 ± 4, which is the miss (1.7% of the planes' spacing; Labat et al., doi:10.1021/acsnano.5b03857). That plane is lower than (11-20), as is seen. The gap there is unchanged within 0.4%, where luminescence suggests a fall of 0.55% (arXiv:1607.04036). That met its mark only barely, so small changes of a gap shouldn't be trusted. In GaN with 31% Sc, the steps between facing columns are 2% larger for the metals, and 15% smaller for N, than those imaged in a film that its authors modelled at that share (arXiv:2312.08645).", "wall_energy_mJ_per_m2": {"r²SCAN+rVV10": 263, "r²SCAN": 251, "PBEsol": 258, "LDA": 272, "HSE06": 253}, "mean_barrier_of_the_three_steps_in_both_directions_mJ_per_m2": {"r²SCAN+rVV10": 557, "r²SCAN": 556, "PBEsol": 511, "LDA": 539, "HSE06": 552}, "agreement": "The methods agree on the sign of the wall's energy, and span 8% of the largest value. The methods agree on the sign of the mean barrier to one step of the wall, and span 8% of the largest value.", "frame": "The wall lies in the xy plane, with the domain A above it and B below, and a step moves it upwards, so that B grows. From the non-polar parent, A's cations are shifted against its anions towards +x, and B's towards −x, and at a 90° wall both towards +z as well. A row is a line of atoms along x.", "steps": [{"band": 1, "cations_in_the_rows_that_reverse": {"Al": 11, "Ga": 1}, "barrier_upwards_and_downwards_eV": {"r²SCAN+rVV10": [3.191, 3.221], "r²SCAN": [3.194, 3.222], "PBEsol": [2.943, 2.971], "LDA": [3.056, 3.08], "HSE06": [3.161, 3.188]}}, {"band": 2, "cations_in_the_rows_that_reverse": {"Al": 11, "Ga": 1}, "barrier_upwards_and_downwards_eV": {"r²SCAN+rVV10": [3.255, 3.252], "r²SCAN": [3.257, 3.254], "PBEsol": [3.003, 2.999], "LDA": [3.114, 3.109], "HSE06": [3.22, 3.217]}}, {"band": 3, "cations_in_the_rows_that_reverse": {"Al": 11, "Ga": 1}, "barrier_upwards_and_downwards_eV": {"r²SCAN+rVV10": [3.255, 3.256], "r²SCAN": [3.256, 3.258], "PBEsol": [3.001, 3.003], "LDA": [3.111, 3.113], "HSE06": [3.22, 3.221]}}], "in_r²SCAN+rVV10": {"lattice_Å": {"a": 3.109, "c": 4.993}, "shift_between_the_domains_as_a_share_of_the_pure_host's": 1.01, "wall's_area_in_the_cell_Å2": 93.1, "pure_host's_wall_energy_mJ_per_m2": 257, "bonds_and_charges": {"about": "An ion's neighbours are the counter-ions within 1.27 times the mean of its three shortest bonds.", "in_a_single_domain": {"Al": {"ions_by_number_of_neighbours": {"4": 99}, "shortest_mean_longest_bond_Å": [1.875, 1.889, 1.905], "least_and_most_Bader_charge": [2.5, 2.5]}, "N": {"least_and_most_Bader_charge": [-2.5, -2.08]}, "Ga": {"ions_by_number_of_neighbours": {"4": 9}, "shortest_mean_longest_bond_Å": [1.932, 1.942, 1.954], "least_and_most_Bader_charge": [1.66, 1.66]}}, "within_2.9_Å_of_the_walls": {"Al": {"ions_by_number_of_neighbours": {"4": 44}, "shortest_mean_longest_bond_Å": [1.863, 1.883, 1.927], "least_and_most_Bader_charge": [2.5, 2.51]}, "N": {"least_and_most_Bader_charge": [-2.51, -2.29]}, "Ga": {"ions_by_number_of_neighbours": {"4": 4}, "shortest_mean_longest_bond_Å": [1.917, 1.939, 1.995], "least_and_most_Bader_charge": [1.66, 1.68]}}}}, "gap_on_the_k-mesh,_which_misses_Γ,_in_a_single_domain_and_with_the_walls_eV": {"r²SCAN+rVV10": [5.38, 5.24], "HSE06": [6.16, 6.03]}, "structure_in_r²SCAN+rVV10": {"about": "The atoms within 2.9 Å of the plane where the domains were joined, in Å.", "cell": [[9.986, 0.0, 0.0], [0.0, 9.327, 0.0], [0.012, 1.555, 24.296]], "atoms": ["Al -0.347 6.210 -1.802", "N 2.734 6.212 -1.816", "Al -0.348 0.005 -1.802", "N 2.733 0.001 -1.803", "Al -0.359 3.111 -1.799", "N 2.745 3.113 -1.808", "Al 4.624 6.210 -1.790", "N 7.756 6.176 -1.833", "Al 4.624 0.007 -1.784", "N 7.756 0.039 -1.832", "Al 4.635 3.110 -1.797", "N 7.736 3.111 -1.815", "Al 2.150 7.767 -0.947", "N 0.225 7.772 -0.942", "Al 2.147 1.562 -0.947", "N 0.228 1.559 -0.939", "Al 2.154 4.661 -0.936", "N 0.235 4.660 -0.933", "Ga 7.162 7.771 -0.952", "N 5.167 7.771 -0.917", "Al 7.147 1.564 -0.945", "N 5.224 1.558 -0.929", "Al 7.141 4.654 -0.943", "N 5.219 4.661 -0.928", "Al 0.319 7.768 0.944", "N 2.233 7.735 0.927", "Al 0.321 1.560 0.944", "N 2.236 1.593 0.926", "Al 0.330 4.662 0.948", "N 2.252 4.662 0.944", "Al 5.325 7.765 0.956", "N 7.240 7.769 0.986", "Al 5.336 1.562 0.948", "N 7.257 1.560 0.933", "Al 5.321 4.663 0.951", "N 7.244 4.660 0.935", "Ga 2.845 9.328 1.807", "N -0.257 9.328 1.817", "Al 2.843 3.116 1.810", "N -0.264 3.112 1.818", "Al 2.840 6.209 1.809", "N -0.262 6.213 1.818", "Al 7.836 9.338 1.807", "N 4.783 9.331 1.819", "Al 7.833 3.112 1.805", "N 4.735 3.108 1.819", "Al 7.835 6.203 1.806", "N 4.727 6.214 1.819"]}, "run_times": ["r²SCAN+rVV10 relaxation of the unit cell, with starts or steps proposed by the learned potential PET-MAD, and its Berry phases (4 atoms): 26 s on 8 vCPUs (AMD EPYC).", "r²SCAN+rVV10 relaxations and elastic bands of a clean wall in the DFT code, with starts or steps proposed by the learned potential PET-MAD (36 atoms): 259 s on 8 vCPUs (AMD EPYC).", "r²SCAN+rVV10 single points, with a search for lower electronic states, 2 runs (36 to 216 atoms): 39 to 715 s each on 8 vCPUs (AMD EPYC).", "r²SCAN+rVV10 relaxations of the alloy's two single domains, in the DFT code, with starts or steps proposed by the learned potential PET-MAD (216 atoms): 229 s on 8 vCPUs (AMD EPYC).", "r²SCAN+rVV10 relaxations of the alloy with the wall at one place, in the DFT code, with starts or steps proposed by the learned potential PET-MAD, 5 runs (216 atoms): 124 to 164 s each on 8 vCPUs (AMD EPYC).", "r²SCAN+rVV10 elastic bands of one step of the wall, in the DFT code, with starts or steps proposed by the learned potential PET-MAD, 3 runs (216 atoms): 910 to 968 s each on 8 vCPUs (AMD EPYC).", "r²SCAN relaxation of the unit cell, with starts or steps proposed by the learned potential PET-MAD, and its Berry phases (4 atoms): 22 s on 8 vCPUs (AMD EPYC).", "r²SCAN single points, with a search for lower electronic states (216 atoms): 406 s on 8 vCPUs (AMD EPYC).", "PBEsol relaxation of the unit cell, with starts or steps proposed by the learned potential PET-MAD, and its Berry phases (4 atoms): 20 s on 8 vCPUs (AMD EPYC).", "PBEsol single points, with a search for lower electronic states (216 atoms): 299 s on 8 vCPUs (AMD EPYC).", "LDA relaxation of the unit cell, with starts or steps proposed by the learned potential PET-MAD, and its Berry phases (4 atoms): 17 s on 8 vCPUs (AMD EPYC).", "LDA single points, with a search for lower electronic states (216 atoms): 239 s on 8 vCPUs (AMD EPYC).", "HSE06 relaxation of the unit cell, with starts or steps proposed by the learned potential PET-MAD (4 atoms): 19 s on 8 vCPUs (AMD EPYC).", "HSE06 single points, with a search for lower electronic states (216 atoms): 114 s on one H200."]}